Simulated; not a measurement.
{"material": "amorphous Al₀.₆Nb₀.₄O₁.₉ on GaN", "family": "amorphous insulators on GaN and silicon carbide", "design": {"channel": "GaN", "host": "Al", "guest": "Nb", "share": 0.4, "nitrogen": 0}, "what": "one periodic stack of amorphous Al₀.₆Nb₀.₄O₁.₉ and GaN(0001), with two interfaces", "formula": "Al24Ga120Nb16H18N120O85", "method": "Quenched from the melt with the learned potential PET-MAD, and partly relaxed in r²SCAN with the channel's inner planes held. The barriers use this stack's line-up, HSE06 edges for the channel, and dielectric-dependent PBE0 edges for the vibrating glass. The channel is two mirrored halves, whose backs are capped with hydrogen and face each other across a gap.", "check_against_measurements": {"summary": "Barriers for holes were compared with 18 photoemission values from three groups, mostly of simple oxides on GaN. A change of insulator within one group's values was 0.63 eV off, against 1.03 eV for predicting no change, but among the metal oxides alone it was hardly better than predicting no change. Barriers for electrons failed the same check (1.6 eV off, no better than no change), and oxynitrides, the interface's own dipole and the other properties are unchecked.", "properties": {"barrier for holes": {"bar": "missed, with an error in a change of 0.63 eV, where 0.5 was allowed and predicting no change gives 1.03", "least_change_taken_as_resolved": "0.65 eV"}}, "failed": {"barrier for electrons": "an error in a change of 1.63 eV, against a bar of 0.50 and 1.60 for predicting no change"}}, "known_limit": "Against 12 measured cases on GaN and SiC, ten of this method's conduction edges were within about 0.8 eV, as often high as low. MgO's was about 3 eV too low, and that of an oxide of Al and Ti 1.5 eV too high. So a change in the barrier for electrons between insulators was no better than predicting none.", "caveats": ["By our own rule, a cell is partly crystallised if its cations' strongest Bragg peak is over half a perfect crystal's. Glassy ones have 0.15 to 0.4 of it, and some lie between.", "The hybrid's gaps of these glasses can miss those of real films by about 2 eV either way. Silica's is 9.9 eV against a measured 8.9 (Afanas'ev and Stesmans, 2000), and MgO's barriers on GaN are 2.3 eV for holes and 0.1 for electrons, against a measured 1.2 and 2.8 (Supardan and colleagues, 2019)."], "against_photoemission": "This very pair wasn't compared. In the check's Al₂O₃ on GaN, the insulator's conduction edge over the channel's valence edge is 0.13 eV above the median of 3 series of measurements (whose values span 0.8 eV), and the barrier for holes is within 0.1 eV of the median of 2 series of measurements (whose values span 0.8 eV). In the check's Al₀.₆₄Ti₀.₃₆O₁.₆₈ on GaN, the insulator's conduction edge over the channel's valence edge is 1.55 eV above one group's measured value, and the barrier for holes is 0.66 eV above one group's measured value. This design may miss by another amount.", "quench_ps": 13.8, "partly_crystallised": false, "strongest_bragg_peak_of_the_cations": 0.258, "barriers_ev": {"electrons": 1.278, "holes": 1.853}, "r2scan_gap_at_one_k_point_ev": 1.956, "largest_force_left_ev_angstrom": 0.064, "structure_from_learned_potential": {"lattice_angstrom": [[9.567, 5.524, 0.0], [-9.567, 5.524, 0.0], [0.0, 0.0, 48.094]], "sites_fractional": [["Ga", 0.0031, 0.4964, 0.58], ["Ga", 0.1677, 0.8302, 0.5824], ["Ga", 0.0055, 0.0023, 0.583], ["Ga", 0.1674, 0.327, 0.5834], ["Ga", 0.3322, 0.6617, 0.5841], ["Ga", 0.3376, 0.1644, 0.5818], ["Ga", 0.5033, 0.4998, 0.5804], ["Ga", 0.6806, 0.8336, 0.5876], ["Ga", 0.4994, 0.994, 0.5838], ["Ga", 0.6702, 0.3299, 0.5831], ["Ga", 0.8379, 0.6664, 0.5817], ["Ga", 0.8325, 0.1667, 0.5865], ["N", 0.1705, 0.6654, 0.5686], ["N", 0.3344, 0.9964, 0.5697], ["N", 0.1711, 0.1661, 0.5695], ["N", 0.3325, 0.496, 0.5704], ["N", 0.5066, 0.8276, 0.5725], ["N", 0.5046, 0.3317, 0.5693], ["N", 0.671, 0.6669, 0.5698], ["N", 0.8378, 0.0037, 0.5713], ["N", 0.6641, 0.1612, 0.5705], ["N", 0.834, 0.4968, 0.5694], ["N", 0.0043, 0.8357, 0.569], ["N", 0.0019, 0.3276, 0.57], ["Ga", 0.1677, 0.667, 0.5288], ["Ga", 0.3336, 0.9993, 0.5293], ["Ga", 0.1668, 0.1665, 0.5291], ["Ga", 0.3324, 0.4995, 0.5294], ["Ga", 0.5017, 0.8322, 0.5308], ["Ga", 0.501, 0.3328, 0.529], ["Ga", 0.6678, 0.6683, 0.5294], ["Ga", 0.8333, 0.0007, 0.5306], ["Ga", 0.6666, 0.1657, 0.5299], ["Ga", 0.8327, 0.4995, 0.529], ["Ga", 0.001, 0.8343, 0.529], ["Ga", 0.9996, 0.3311, 0.5295], ["N", 0.0, 0.5, 0.5161], ["N", 0.1667, 0.8333, 0.5161], ["N", 0.0, 0.0, 0.5161], ["N", 0.1667, 0.3333, 0.5161], ["N", 0.3333, 0.6667, 0.5161], ["N", 0.3333, 0.1667, 0.5161], ["N", 0.5, 0.5, 0.5161], ["N", 0.6667, 0.8333, 0.5161], ["N", 0.5, 0.0, 0.5161], ["N", 0.6667, 0.3333, 0.5161], ["N", 0.8333, 0.6667, 0.5161], ["N", 0.8333, 0.1667, 0.5161], ["Ga", 0.0, 0.5, 0.4754], ["Ga", 0.1667, 0.8333, 0.4754], ["Ga", 0.0, 0.0, 0.4754], ["Ga", 0.1667, 0.3333, 0.4754], ["Ga", 0.3333, 0.6667, 0.4754], ["Ga", 0.3333, 0.1667, 0.4754], ["Ga", 0.5, 0.5, 0.4754], ["Ga", 0.6667, 0.8333, 0.4754], ["Ga", 0.5, 0.0, 0.4754], ["Ga", 0.6667, 0.3333, 0.4754], ["Ga", 0.8333, 0.6667, 0.4754], ["Ga", 0.8333, 0.1667, 0.4754], ["N", 0.1667, 0.6667, 0.4621], ["N", 0.3333, 1.0, 0.4621], ["N", 0.1667, 0.1667, 0.4621], ["N", 0.3333, 0.5, 0.4621], ["N", 0.5, 0.8333, 0.4621], ["N", 0.5, 0.3333, 0.4621], ["N", 0.6667, 0.6667, 0.4621], ["N", 0.8333, 1.0, 0.4621], ["N", 0.6667, 0.1667, 0.4621], ["N", 0.8333, 0.5, 0.4621], ["N", 0.0, 0.8333, 0.4621], ["N", 1.0, 0.3333, 0.4621], ["Ga", 0.1667, 0.6667, 0.4214], ["Ga", 0.3333, 1.0, 0.4214], ["Ga", 0.1667, 0.1667, 0.4214], ["Ga", 0.3333, 0.5, 0.4214], ["Ga", 0.5, 0.8333, 0.4214], ["Ga", 0.5, 0.3333, 0.4214], ["Ga", 0.6667, 0.6667, 0.4214], ["Ga", 0.8333, 1.0, 0.4214], ["Ga", 0.6667, 0.1667, 0.4214], ["Ga", 0.8333, 0.5, 0.4214], ["Ga", 0.0, 0.8333, 0.4214], ["Ga", 1.0, 0.3333, 0.4214], ["N", 0.0, 0.5, 0.4081], ["N", 0.1667, 0.8333, 0.4081], ["N", 0.0, 0.0, 0.4081], ["N", 0.1667, 0.3333, 0.4081], ["N", 0.3333, 0.6667, 0.4081], ["N", 0.3333, 0.1667, 0.4081], ["N", 0.5, 0.5, 0.4081], ["N", 0.6667, 0.8333, 0.4081], ["N", 0.5, 0.0, 0.4081], ["N", 0.6667, 0.3333, 0.4081], ["N", 0.8333, 0.6667, 0.4081], ["N", 0.8333, 0.1667, 0.4081], ["Ga", 0.0, 0.5, 0.3674], ["Ga", 0.1667, 0.8333, 0.3674], ["Ga", 0.0, 0.0, 0.3674], ["Ga", 0.1667, 0.3333, 0.3674], ["Ga", 0.3333, 0.6667, 0.3674], ["Ga", 0.3333, 0.1667, 0.3674], ["Ga", 0.5, 0.5, 0.3674], ["Ga", 0.6667, 0.8333, 0.3674], ["Ga", 0.5, 0.0, 0.3674], ["Ga", 0.6667, 0.3333, 0.3674], ["Ga", 0.8333, 0.6667, 0.3674], ["Ga", 0.8333, 0.1667, 0.3674], ["N", 0.1667, 0.6667, 0.3541], ["N", 0.3333, 1.0, 0.3541], ["N", 0.1667, 0.1667, 0.3541], ["N", 0.3333, 0.5, 0.3541], ["N", 0.5, 0.8333, 0.3541], ["N", 0.5, 0.3333, 0.3541], ["N", 0.6667, 0.6667, 0.3541], ["N", 0.8333, 1.0, 0.3541], ["N", 0.6667, 0.1667, 0.3541], ["N", 0.8333, 0.5, 0.3541], ["N", 0.0, 0.8333, 0.3541], ["N", 1.0, 0.3333, 0.3541], ["H", 0.3333, 1.0, 0.3329], ["H", 0.1667, 0.1667, 0.3329], ["H", 0.3333, 0.5, 0.3329], ["H", 0.5, 0.8333, 0.3329], ["H", 0.6667, 0.6667, 0.3329], ["H", 0.6667, 0.1667, 0.3329], ["H", 0.8333, 0.5, 0.3329], ["H", 0.0, 0.8333, 0.3329], ["H", 1.0, 0.3333, 0.3329], ["Ga", 0.0, 0.4983, 0.0017], ["Ga", 0.1629, 0.8321, 0.9977], ["Ga", 0.9952, 1.0, 0.0021], ["Ga", 0.1661, 0.336, 0.0012], ["Ga", 0.3283, 0.6621, 0.9978], ["Ga", 0.3267, 0.1627, 0.0001], ["Ga", 0.4978, 0.5019, 0.9982], ["Ga", 0.665, 0.8303, 0.0005], ["Ga", 0.4939, 0.998, 0.0009], ["Ga", 0.6645, 0.3317, 0.0008], ["Ga", 0.8379, 0.6694, 0.9989], ["Ga", 0.8231, 0.1609, 0.0003], ["N", 0.165, 0.668, 0.0131], ["N", 0.3268, 0.9973, 0.0137], ["N", 0.1639, 0.1676, 0.0138], ["N", 0.3325, 0.4998, 0.0137], ["N", 0.4959, 0.8299, 0.0121], ["N", 0.4959, 0.3323, 0.0116], ["N", 0.6685, 0.6642, 0.0129], ["N", 0.8281, 0.9982, 0.0145], ["N", 0.6609, 0.1652, 0.0144], ["N", 0.8314, 0.499, 0.0135], ["N", 0.9999, 0.8353, 0.0132], ["N", 0.9945, 0.3272, 0.0132], ["Ga", 0.1675, 0.6679, 0.0535], ["Ga", 0.3319, 0.9992, 0.0538], ["Ga", 0.1667, 0.167, 0.0542], ["Ga", 0.3339, 0.5007, 0.0538], ["Ga", 0.4991, 0.8324, 0.0533], ["Ga", 0.4994, 0.3336, 0.0532], ["Ga", 0.6673, 0.6661, 0.0535], ["Ga", 0.8324, 0.9998, 0.0544], ["Ga", 0.6661, 0.1665, 0.0544], ["Ga", 0.8331, 0.5003, 0.0539], ["Ga", 0.0005, 0.8331, 0.0537], ["Ga", 0.9992, 0.3321, 0.054], ["N", 0.0, 0.5, 0.0673], ["N", 0.1667, 0.8333, 0.0673], ["N", 0.0, 0.0, 0.0673], ["N", 0.1667, 0.3333, 0.0673], ["N", 0.3333, 0.6667, 0.0673], ["N", 0.3333, 0.1667, 0.0673], ["N", 0.5, 0.5, 0.0673], ["N", 0.6667, 0.8333, 0.0673], ["N", 0.5, 0.0, 0.0673], ["N", 0.6667, 0.3333, 0.0673], ["N", 0.8333, 0.6667, 0.0673], ["N", 0.8333, 0.1667, 0.0673], ["Ga", 0.0, 0.5, 0.108], ["Ga", 0.1667, 0.8333, 0.108], ["Ga", 0.0, 0.0, 0.108], ["Ga", 0.1667, 0.3333, 0.108], ["Ga", 0.3333, 0.6667, 0.108], ["Ga", 0.3333, 0.1667, 0.108], ["Ga", 0.5, 0.5, 0.108], ["Ga", 0.6667, 0.8333, 0.108], ["Ga", 0.5, 0.0, 0.108], ["Ga", 0.6667, 0.3333, 0.108], ["Ga", 0.8333, 0.6667, 0.108], ["Ga", 0.8333, 0.1667, 0.108], ["N", 0.1667, 0.6667, 0.1213], ["N", 0.3333, 1.0, 0.1213], ["N", 0.1667, 0.1667, 0.1213], ["N", 0.3333, 0.5, 0.1213], ["N", 0.5, 0.8333, 0.1213], ["N", 0.5, 0.3333, 0.1213], ["N", 0.6667, 0.6667, 0.1213], ["N", 0.8333, 1.0, 0.1213], ["N", 0.6667, 0.1667, 0.1213], ["N", 0.8333, 0.5, 0.1213], ["N", 0.0, 0.8333, 0.1213], ["N", 1.0, 0.3333, 0.1213], ["Ga", 0.1667, 0.6667, 0.162], ["Ga", 0.3333, 1.0, 0.162], ["Ga", 0.1667, 0.1667, 0.162], ["Ga", 0.3333, 0.5, 0.162], ["Ga", 0.5, 0.8333, 0.162], ["Ga", 0.5, 0.3333, 0.162], ["Ga", 0.6667, 0.6667, 0.162], ["Ga", 0.8333, 1.0, 0.162], ["Ga", 0.6667, 0.1667, 0.162], ["Ga", 0.8333, 0.5, 0.162], ["Ga", 0.0, 0.8333, 0.162], ["Ga", 1.0, 0.3333, 0.162], ["N", 0.0, 0.5, 0.1753], ["N", 0.1667, 0.8333, 0.1753], ["N", 0.0, 0.0, 0.1753], ["N", 0.1667, 0.3333, 0.1753], ["N", 0.3333, 0.6667, 0.1753], ["N", 0.3333, 0.1667, 0.1753], ["N", 0.5, 0.5, 0.1753], ["N", 0.6667, 0.8333, 0.1753], ["N", 0.5, 0.0, 0.1753], ["N", 0.6667, 0.3333, 0.1753], ["N", 0.8333, 0.6667, 0.1753], ["N", 0.8333, 0.1667, 0.1753], ["Ga", 0.0, 0.5, 0.216], ["Ga", 0.1667, 0.8333, 0.216], ["Ga", 0.0, 0.0, 0.216], ["Ga", 0.1667, 0.3333, 0.216], ["Ga", 0.3333, 0.6667, 0.216], ["Ga", 0.3333, 0.1667, 0.216], ["Ga", 0.5, 0.5, 0.216], ["Ga", 0.6667, 0.8333, 0.216], ["Ga", 0.5, 0.0, 0.216], ["Ga", 0.6667, 0.3333, 0.216], ["Ga", 0.8333, 0.6667, 0.216], ["Ga", 0.8333, 0.1667, 0.216], ["N", 0.1667, 0.6667, 0.2293], ["N", 0.3333, 1.0, 0.2293], ["N", 0.1667, 0.1667, 0.2293], ["N", 0.3333, 0.5, 0.2293], ["N", 0.5, 0.8333, 0.2293], ["N", 0.5, 0.3333, 0.2293], ["N", 0.6667, 0.6667, 0.2293], ["N", 0.8333, 1.0, 0.2293], ["N", 0.6667, 0.1667, 0.2293], ["N", 0.8333, 0.5, 0.2293], ["N", 0.0, 0.8333, 0.2293], ["N", 1.0, 0.3333, 0.2293], ["H", 0.3333, 1.0, 0.2505], ["H", 0.1667, 0.1667, 0.2505], ["H", 0.3333, 0.5, 0.2505], ["H", 0.5, 0.8333, 0.2505], ["H", 0.6667, 0.6667, 0.2505], ["H", 0.6667, 0.1667, 0.2505], ["H", 0.8333, 0.5, 0.2505], ["H", 0.0, 0.8333, 0.2505], ["H", 1.0, 0.3333, 0.2505], ["O", 0.1575, 0.6737, 0.9197], ["Nb", 0.5678, 0.7752, 0.6951], ["O", 0.077, 0.4492, 0.7165], ["O", 0.2477, 0.5103, 0.7532], ["O", 0.2856, 0.1403, 0.9614], ["Al", 0.8468, 0.4896, 0.9501], ["O", 0.4761, 0.6719, 0.9015], ["Al", 0.8199, 0.0024, 0.9461], ["O", 0.261, 0.3236, 0.7172], ["O", 0.3042, 0.6316, 0.961], ["Al", 0.7975, 0.2988, 0.6462], ["O", 0.7237, 0.0806, 0.7733], ["O", 0.2257, 0.2056, 0.9094], ["O", 0.2717, 0.9114, 0.6704], ["Al", 0.2612, 0.4836, 0.7117], ["Al", 0.6702, 0.3163, 0.7072], ["Nb", 0.2283, 0.0668, 0.8795], ["O", 0.9796, 0.022, 0.964], ["O", 0.6515, 0.9227, 0.7196], ["Al", 0.9211, 0.2559, 0.9007], ["O", 0.3833, 0.1167, 0.7651], ["O", 0.1504, 0.3464, 0.834], ["O", 0.0399, 0.2061, 0.7566], ["Nb", 0.1409, 0.1776, 0.9426], ["O", 0.8389, 0.2513, 0.821], ["O", 0.0397, 0.0081, 0.6219], ["Al", 0.1519, 0.5398, 0.942], ["Nb", 0.3043, 0.2011, 0.7006], ["Al", 0.3351, 0.0213, 0.9431], ["O", 0.9389, 0.8035, 0.6691], ["Nb", 0.3278, 0.8224, 0.6459], ["O", 0.6912, 0.6319, 0.9176], ["O", 0.8874, 0.694, 0.6189], ["O", 0.9598, 0.1394, 0.9227], ["Al", 0.7865, 0.6213, 0.6805], ["O", 0.4148, 0.6481, 0.7154], ["O", 0.1055, 0.9692, 0.7734], ["O", 0.6986, 0.2555, 0.6764], ["O", 0.2933, 0.6319, 0.6227], ["O", 0.8156, 0.1899, 0.6228], ["O", 0.3493, 0.2897, 0.6641], ["O", 0.6888, 0.7084, 0.69], ["O", 0.9749, 0.3753, 0.6643], ["O", 0.1618, 0.7936, 0.6204], ["O", 0.9094, 0.3664, 0.8721], ["O", 0.6466, 0.3134, 0.7951], ["Nb", 0.8594, 0.9441, 0.8849], ["Nb", 0.4524, 0.194, 0.7994], ["Al", 0.9744, 0.2182, 0.8352], ["O", 0.7116, 0.274, 0.7404], ["O", 0.1491, 0.068, 0.673], ["O", 0.808, 0.5058, 0.7084], ["Nb", 0.0413, 0.5633, 0.8872], ["O", 0.1619, 0.307, 0.6243], ["Al", 0.4621, 0.9674, 0.8496], ["O", 0.8195, 0.9037, 0.7629], ["O", 0.0344, 0.7309, 0.8846], ["O", 0.1731, 0.3363, 0.9616], ["O", 0.0671, 0.7239, 0.7045], ["O", 0.3772, 0.3045, 0.8096], ["O", 0.6918, 0.8354, 0.9626], ["O", 0.8864, 0.6598, 0.962], ["Al", 0.6424, 0.1632, 0.9455], ["Al", 0.2344, 0.9637, 0.7526], ["O", 0.3165, 0.2358, 0.8607], ["O", 0.7324, 0.9169, 0.9139], ["Nb", 0.9928, 0.5425, 0.6938], ["O", 0.4828, 0.0333, 0.9638], ["O", 0.6646, 0.3322, 0.6229], ["O", 0.3296, 0.9856, 0.8662], ["O", 0.9568, 0.4005, 0.7715], ["Al", 0.8957, 0.8465, 0.6353], ["O", 0.3425, 0.1836, 0.62], ["Nb", 0.0281, 0.768, 0.9251], ["O", 0.8837, 0.5501, 0.6611], ["Nb", 0.9871, 0.0426, 0.7771], ["O", 0.9382, 0.8659, 0.9147], ["O", 0.2071, 0.9626, 0.9154], ["O", 0.7651, 0.1138, 0.9632], ["Nb", 0.7705, 0.2647, 0.7761], ["O", 0.645, 0.3222, 0.8657], ["O", 0.2039, 0.0058, 0.7183], ["Al", 0.3011, 0.6254, 0.8378], ["O", 0.1398, 0.6362, 0.6617], ["O", 0.1757, 0.8571, 0.9595], ["O", 0.9634, 0.0812, 0.8129], ["O", 0.2618, 0.8182, 0.7556], ["O", 0.6255, 0.475, 0.6683], ["Nb", 0.5201, 0.3637, 0.6404], ["O", 0.0018, 0.4949, 0.618], ["Al", 0.6046, 0.1959, 0.8916], ["Nb", 0.148, 0.4604, 0.6442], ["O", 0.4477, 0.0443, 0.8176], ["O", 0.745, 0.8382, 0.6227], ["O", 0.4454, 0.7972, 0.8493], ["O", 0.2543, 0.4773, 0.6742], ["O", 0.0441, 0.9848, 0.8678], ["O", 0.5088, 0.4915, 0.6189], ["O", 0.477, 0.809, 0.6658], ["O", 0.4103, 0.5513, 0.8462], ["Al", 0.0067, 0.6434, 0.6341], ["O", 0.6238, 0.0882, 0.8645], ["O", 0.4912, 0.1366, 0.9201], ["O", 0.9084, 0.133, 0.8699], ["O", 0.4483, 0.9525, 0.621], ["O", 0.4865, 0.2582, 0.7091], ["O", 0.7158, 0.8122, 0.8634], ["Al", 0.1911, 0.1562, 0.6394], ["O", 0.9965, 0.4829, 0.9633], ["O", 0.6978, 0.3338, 0.9621], ["O", 0.273, 0.654, 0.8032], ["O", 0.0683, 0.4212, 0.913], ["O", 0.7488, 0.2159, 0.9141], ["O", 0.5163, 0.7942, 0.7689], ["Al", 0.7548, 0.2705, 0.8505], ["Nb", 0.5819, 0.6778, 0.9335], ["Al", 0.1148, 0.8959, 0.6866], ["O", 0.8923, 0.5502, 0.9167], ["Al", 0.3142, 0.3619, 0.8387], ["O", 0.5056, 0.5356, 0.9611], ["Nb", 0.3262, 0.6991, 0.7675], ["Al", 0.5282, 0.7093, 0.867], ["O", 0.1654, 0.6008, 0.8586], ["Al", 0.6767, 0.9257, 0.7557], ["Al", 0.0707, 0.3756, 0.7513]]}, "structure_after_r2scan": {"lattice_angstrom": [[9.567, 5.524, 0.0], [-9.567, 5.524, 0.0], [0.0, 0.0, 48.094]], "sites_fractional": [["Ga", 0.0035, 0.4997, 0.5803], ["Ga", 0.1684, 0.8331, 0.5822], ["Ga", 0.0066, 0.0055, 0.583], ["Ga", 0.1676, 0.3305, 0.5836], ["Ga", 0.3327, 0.6647, 0.5844], ["Ga", 0.3382, 0.1677, 0.5822], ["Ga", 0.5041, 0.5024, 0.5804], ["Ga", 0.6806, 0.8366, 0.5875], ["Ga", 0.4996, 0.9967, 0.5838], ["Ga", 0.6704, 0.3326, 0.5836], ["Ga", 0.8388, 0.6702, 0.582], ["Ga", 0.8327, 0.1692, 0.5867], ["N", 0.1712, 0.6681, 0.5687], ["N", 0.3351, 0.9998, 0.5698], ["N", 0.172, 0.1697, 0.5697], ["N", 0.3332, 0.4989, 0.5706], ["N", 0.5065, 0.8302, 0.5726], ["N", 0.5053, 0.3343, 0.5694], ["N", 0.6719, 0.6698, 0.5699], ["N", 0.8387, 0.0066, 0.5713], ["N", 0.6647, 0.1641, 0.5707], ["N", 0.8344, 0.4998, 0.5697], ["N", 0.0051, 0.8387, 0.569], ["N", 0.0023, 0.3308, 0.5703], ["Ga", 0.1678, 0.6673, 0.5288], ["Ga", 0.3337, 0.9998, 0.5293], ["Ga", 0.1669, 0.167, 0.5292], ["Ga", 0.3323, 0.4999, 0.5295], ["Ga", 0.5017, 0.8326, 0.5308], ["Ga", 0.5011, 0.3331, 0.5291], ["Ga", 0.6681, 0.6686, 0.5294], ["Ga", 0.8336, 0.0012, 0.5306], ["Ga", 0.6666, 0.1661, 0.53], ["Ga", 0.8327, 0.4998, 0.5291], ["Ga", 0.001, 0.8346, 0.529], ["Ga", 0.9997, 0.3316, 0.5297], ["N", 0.0, 0.5, 0.5161], ["N", 0.1667, 0.8333, 0.5161], ["N", 0.0, 0.0, 0.5161], ["N", 0.1667, 0.3333, 0.5161], ["N", 0.3333, 0.6667, 0.5161], ["N", 0.3333, 0.1667, 0.5161], ["N", 0.5, 0.5, 0.5161], ["N", 0.6667, 0.8333, 0.5161], ["N", 0.5, 0.0, 0.5161], ["N", 0.6667, 0.3333, 0.5161], ["N", 0.8333, 0.6667, 0.5161], ["N", 0.8333, 0.1667, 0.5161], ["Ga", 0.0, 0.5, 0.4754], ["Ga", 0.1667, 0.8333, 0.4754], ["Ga", 0.0, 0.0, 0.4754], ["Ga", 0.1667, 0.3333, 0.4754], ["Ga", 0.3333, 0.6667, 0.4754], ["Ga", 0.3333, 0.1667, 0.4754], ["Ga", 0.5, 0.5, 0.4754], ["Ga", 0.6667, 0.8333, 0.4754], ["Ga", 0.5, 0.0, 0.4754], ["Ga", 0.6667, 0.3333, 0.4754], ["Ga", 0.8333, 0.6667, 0.4754], ["Ga", 0.8333, 0.1667, 0.4754], ["N", 0.1667, 0.6667, 0.4621], ["N", 0.3333, 1.0, 0.4621], ["N", 0.1667, 0.1667, 0.4621], ["N", 0.3333, 0.5, 0.4621], ["N", 0.5, 0.8333, 0.4621], ["N", 0.5, 0.3333, 0.4621], ["N", 0.6667, 0.6667, 0.4621], ["N", 0.8333, 1.0, 0.4621], ["N", 0.6667, 0.1667, 0.4621], ["N", 0.8333, 0.5, 0.4621], ["N", 0.0, 0.8333, 0.4621], ["N", 1.0, 0.3333, 0.4621], ["Ga", 0.1667, 0.6667, 0.4214], ["Ga", 0.3333, 1.0, 0.4214], ["Ga", 0.1667, 0.1667, 0.4214], ["Ga", 0.3333, 0.5, 0.4214], ["Ga", 0.5, 0.8333, 0.4214], ["Ga", 0.5, 0.3333, 0.4214], ["Ga", 0.6667, 0.6667, 0.4214], ["Ga", 0.8333, 1.0, 0.4214], ["Ga", 0.6667, 0.1667, 0.4214], ["Ga", 0.8333, 0.5, 0.4214], ["Ga", 0.0, 0.8333, 0.4214], ["Ga", 1.0, 0.3333, 0.4214], ["N", 0.0, 0.5, 0.4081], ["N", 0.1667, 0.8333, 0.4081], ["N", 0.0, 0.0, 0.4081], ["N", 0.1667, 0.3333, 0.4081], ["N", 0.3333, 0.6667, 0.4081], ["N", 0.3333, 0.1667, 0.4081], ["N", 0.5, 0.5, 0.4081], ["N", 0.6667, 0.8333, 0.4081], ["N", 0.5, 0.0, 0.4081], ["N", 0.6667, 0.3333, 0.4081], ["N", 0.8333, 0.6667, 0.4081], ["N", 0.8333, 0.1667, 0.4081], ["Ga", 0.0, 0.5, 0.3674], ["Ga", 0.1667, 0.8333, 0.3674], ["Ga", 0.0, 0.0, 0.3674], ["Ga", 0.1667, 0.3333, 0.3674], ["Ga", 0.3333, 0.6667, 0.3674], ["Ga", 0.3333, 0.1667, 0.3674], ["Ga", 0.5, 0.5, 0.3674], ["Ga", 0.6667, 0.8333, 0.3674], ["Ga", 0.5, 0.0, 0.3674], ["Ga", 0.6667, 0.3333, 0.3674], ["Ga", 0.8333, 0.6667, 0.3674], ["Ga", 0.8333, 0.1667, 0.3674], ["N", 0.1667, 0.6667, 0.3541], ["N", 0.3333, 1.0, 0.3541], ["N", 0.1667, 0.1667, 0.3541], ["N", 0.3333, 0.5, 0.3541], ["N", 0.5, 0.8333, 0.3541], ["N", 0.5, 0.3333, 0.3541], ["N", 0.6667, 0.6667, 0.3541], ["N", 0.8333, 1.0, 0.3541], ["N", 0.6667, 0.1667, 0.3541], ["N", 0.8333, 0.5, 0.3541], ["N", 0.0, 0.8333, 0.3541], ["N", 1.0, 0.3333, 0.3541], ["H", 0.3333, 1.0, 0.3329], ["H", 0.1667, 0.1667, 0.3329], ["H", 0.3333, 0.5, 0.3329], ["H", 0.5, 0.8333, 0.3329], ["H", 0.6667, 0.6667, 0.3329], ["H", 0.6667, 0.1667, 0.3329], ["H", 0.8333, 0.5, 0.3329], ["H", 0.0, 0.8333, 0.3329], ["H", 1.0, 0.3333, 0.3329], ["Ga", 0.9999, 0.499, 0.0016], ["Ga", 0.1634, 0.8336, 0.9981], ["Ga", 0.9952, 0.0009, 0.0017], ["Ga", 0.1655, 0.3348, 0.0011], ["Ga", 0.3272, 0.6617, 0.9976], ["Ga", 0.327, 0.1643, 0.0005], ["Ga", 0.4977, 0.5038, 0.9982], ["Ga", 0.6652, 0.8307, 0.0003], ["Ga", 0.4934, 0.9983, 0.001], ["Ga", 0.664, 0.3322, 0.001], ["Ga", 0.8375, 0.6702, 0.9992], ["Ga", 0.8226, 0.1612, 0.0003], ["N", 0.1647, 0.6687, 0.013], ["N", 0.3271, 0.9985, 0.0138], ["N", 0.1634, 0.1674, 0.014], ["N", 0.3315, 0.4997, 0.0136], ["N", 0.4957, 0.83, 0.0119], ["N", 0.4962, 0.334, 0.0117], ["N", 0.6684, 0.6652, 0.0129], ["N", 0.8282, 0.999, 0.0143], ["N", 0.6608, 0.1656, 0.0144], ["N", 0.8314, 0.4998, 0.0135], ["N", 0.9998, 0.8361, 0.0131], ["N", 0.9944, 0.328, 0.013], ["Ga", 0.1674, 0.668, 0.0535], ["Ga", 0.3319, 0.9994, 0.0539], ["Ga", 0.1664, 0.1669, 0.0543], ["Ga", 0.3336, 0.5006, 0.0537], ["Ga", 0.499, 0.8323, 0.0532], ["Ga", 0.4993, 0.3339, 0.0533], ["Ga", 0.6673, 0.6663, 0.0535], ["Ga", 0.8324, 0.9998, 0.0543], ["Ga", 0.666, 0.1665, 0.0544], ["Ga", 0.8331, 0.5005, 0.054], ["Ga", 0.0004, 0.8334, 0.0537], ["Ga", 0.9991, 0.3322, 0.0539], ["N", 0.0, 0.5, 0.0673], ["N", 0.1667, 0.8333, 0.0673], ["N", 0.0, 0.0, 0.0673], ["N", 0.1667, 0.3333, 0.0673], ["N", 0.3333, 0.6667, 0.0673], ["N", 0.3333, 0.1667, 0.0673], ["N", 0.5, 0.5, 0.0673], ["N", 0.6667, 0.8333, 0.0673], ["N", 0.5, 0.0, 0.0673], ["N", 0.6667, 0.3333, 0.0673], ["N", 0.8333, 0.6667, 0.0673], ["N", 0.8333, 0.1667, 0.0673], ["Ga", 0.0, 0.5, 0.108], ["Ga", 0.1667, 0.8333, 0.108], ["Ga", 0.0, 0.0, 0.108], ["Ga", 0.1667, 0.3333, 0.108], ["Ga", 0.3333, 0.6667, 0.108], ["Ga", 0.3333, 0.1667, 0.108], ["Ga", 0.5, 0.5, 0.108], ["Ga", 0.6667, 0.8333, 0.108], ["Ga", 0.5, 0.0, 0.108], ["Ga", 0.6667, 0.3333, 0.108], ["Ga", 0.8333, 0.6667, 0.108], ["Ga", 0.8333, 0.1667, 0.108], ["N", 0.1667, 0.6667, 0.1213], ["N", 0.3333, 1.0, 0.1213], ["N", 0.1667, 0.1667, 0.1213], ["N", 0.3333, 0.5, 0.1213], ["N", 0.5, 0.8333, 0.1213], ["N", 0.5, 0.3333, 0.1213], ["N", 0.6667, 0.6667, 0.1213], ["N", 0.8333, 1.0, 0.1213], ["N", 0.6667, 0.1667, 0.1213], ["N", 0.8333, 0.5, 0.1213], ["N", 0.0, 0.8333, 0.1213], ["N", 1.0, 0.3333, 0.1213], ["Ga", 0.1667, 0.6667, 0.162], ["Ga", 0.3333, 1.0, 0.162], ["Ga", 0.1667, 0.1667, 0.162], ["Ga", 0.3333, 0.5, 0.162], ["Ga", 0.5, 0.8333, 0.162], ["Ga", 0.5, 0.3333, 0.162], ["Ga", 0.6667, 0.6667, 0.162], ["Ga", 0.8333, 1.0, 0.162], ["Ga", 0.6667, 0.1667, 0.162], ["Ga", 0.8333, 0.5, 0.162], ["Ga", 0.0, 0.8333, 0.162], ["Ga", 1.0, 0.3333, 0.162], ["N", 0.0, 0.5, 0.1753], ["N", 0.1667, 0.8333, 0.1753], ["N", 0.0, 0.0, 0.1753], ["N", 0.1667, 0.3333, 0.1753], ["N", 0.3333, 0.6667, 0.1753], ["N", 0.3333, 0.1667, 0.1753], ["N", 0.5, 0.5, 0.1753], ["N", 0.6667, 0.8333, 0.1753], ["N", 0.5, 0.0, 0.1753], ["N", 0.6667, 0.3333, 0.1753], ["N", 0.8333, 0.6667, 0.1753], ["N", 0.8333, 0.1667, 0.1753], ["Ga", 0.0, 0.5, 0.216], ["Ga", 0.1667, 0.8333, 0.216], ["Ga", 0.0, 0.0, 0.216], ["Ga", 0.1667, 0.3333, 0.216], ["Ga", 0.3333, 0.6667, 0.216], ["Ga", 0.3333, 0.1667, 0.216], ["Ga", 0.5, 0.5, 0.216], ["Ga", 0.6667, 0.8333, 0.216], ["Ga", 0.5, 0.0, 0.216], ["Ga", 0.6667, 0.3333, 0.216], ["Ga", 0.8333, 0.6667, 0.216], ["Ga", 0.8333, 0.1667, 0.216], ["N", 0.1667, 0.6667, 0.2293], ["N", 0.3333, 1.0, 0.2293], ["N", 0.1667, 0.1667, 0.2293], ["N", 0.3333, 0.5, 0.2293], ["N", 0.5, 0.8333, 0.2293], ["N", 0.5, 0.3333, 0.2293], ["N", 0.6667, 0.6667, 0.2293], ["N", 0.8333, 1.0, 0.2293], ["N", 0.6667, 0.1667, 0.2293], ["N", 0.8333, 0.5, 0.2293], ["N", 0.0, 0.8333, 0.2293], ["N", 1.0, 0.3333, 0.2293], ["H", 0.3333, 1.0, 0.2505], ["H", 0.1667, 0.1667, 0.2505], ["H", 0.3333, 0.5, 0.2505], ["H", 0.5, 0.8333, 0.2505], ["H", 0.6667, 0.6667, 0.2505], ["H", 0.6667, 0.1667, 0.2505], ["H", 0.8333, 0.5, 0.2505], ["H", 0.0, 0.8333, 0.2505], ["H", 1.0, 0.3333, 0.2505], ["O", 0.1536, 0.6821, 0.9198], ["Nb", 0.5637, 0.7854, 0.6963], ["O", 0.0723, 0.459, 0.7172], ["O", 0.242, 0.519, 0.754], ["O", 0.2878, 0.1447, 0.962], ["Al", 0.8433, 0.4905, 0.9501], ["O", 0.469, 0.6794, 0.902], ["Al", 0.8208, 0.0044, 0.9459], ["O", 0.2634, 0.3363, 0.7178], ["O", 0.2999, 0.6313, 0.9609], ["Al", 0.7953, 0.2999, 0.6466], ["O", 0.72, 0.0919, 0.7738], ["O", 0.2328, 0.2219, 0.9087], ["O", 0.2691, 0.9218, 0.67], ["Al", 0.2577, 0.4936, 0.713], ["Al", 0.6696, 0.3261, 0.7077], ["Nb", 0.223, 0.0768, 0.8798], ["O", 0.9799, 0.0225, 0.9636], ["O", 0.6461, 0.9338, 0.7203], ["Al", 0.9183, 0.2601, 0.9006], ["O", 0.3816, 0.1295, 0.7658], ["O", 0.1424, 0.3548, 0.8338], ["O", 0.0348, 0.2162, 0.7565], ["Nb", 0.1434, 0.1763, 0.9418], ["O", 0.8314, 0.2593, 0.8214], ["O", 0.0402, 0.0158, 0.6221], ["Al", 0.1488, 0.548, 0.9414], ["Nb", 0.3039, 0.2126, 0.7009], ["Al", 0.3317, 0.0229, 0.9434], ["O", 0.9347, 0.8171, 0.67], ["Nb", 0.3268, 0.8318, 0.6461], ["O", 0.6807, 0.6316, 0.9167], ["O", 0.8891, 0.7032, 0.6191], ["O", 0.9595, 0.1399, 0.9217], ["Al", 0.7839, 0.6334, 0.6813], ["O", 0.4087, 0.6606, 0.7165], ["O", 0.1031, 0.9824, 0.7735], ["O", 0.6992, 0.2656, 0.677], ["O", 0.2931, 0.6383, 0.623], ["O", 0.8171, 0.1945, 0.623], ["O", 0.3498, 0.3005, 0.6642], ["O", 0.6823, 0.715, 0.6919], ["O", 0.9728, 0.3839, 0.6646], ["O", 0.162, 0.8002, 0.6202], ["O", 0.9042, 0.3717, 0.8723], ["O", 0.6408, 0.3222, 0.7964], ["Nb", 0.8531, 0.9492, 0.885], ["Nb", 0.4456, 0.207, 0.8003], ["Al", 0.9671, 0.2259, 0.8352], ["O", 0.7086, 0.2862, 0.7412], ["O", 0.1491, 0.0802, 0.6734], ["O", 0.8067, 0.5167, 0.7087], ["Nb", 0.0345, 0.5684, 0.8874], ["O", 0.1616, 0.3154, 0.6245], ["Al", 0.4548, 0.9769, 0.8503], ["O", 0.8151, 0.9133, 0.7627], ["O", 0.0287, 0.737, 0.8851], ["O", 0.1703, 0.3286, 0.9619], ["O", 0.0668, 0.7365, 0.7048], ["O", 0.374, 0.3228, 0.8087], ["O", 0.6927, 0.8368, 0.9623], ["O", 0.8822, 0.6608, 0.9619], ["Al", 0.6401, 0.1629, 0.9456], ["Al", 0.2331, 0.9769, 0.7533], ["O", 0.3051, 0.2381, 0.8585], ["O", 0.7262, 0.9208, 0.9141], ["Nb", 0.9921, 0.5554, 0.6941], ["O", 0.4812, 0.0328, 0.9639], ["O", 0.665, 0.3362, 0.6234], ["O", 0.3261, 0.9943, 0.8686], ["O", 0.9516, 0.4107, 0.7725], ["Al", 0.8948, 0.8548, 0.6356], ["O", 0.3427, 0.1913, 0.6202], ["Nb", 0.0206, 0.7719, 0.9256], ["O", 0.8868, 0.5677, 0.6618], ["Nb", 0.982, 0.053, 0.777], ["O", 0.9261, 0.8633, 0.9148], ["O", 0.1949, 0.9776, 0.9172], ["O", 0.7652, 0.1154, 0.963], ["Nb", 0.7651, 0.2754, 0.7771], ["O", 0.6399, 0.329, 0.8671], ["O", 0.2037, 0.0172, 0.7186], ["Al", 0.2959, 0.6371, 0.8382], ["O", 0.1398, 0.6456, 0.6619], ["O", 0.1751, 0.8597, 0.9598], ["O", 0.958, 0.0907, 0.8128], ["O", 0.2591, 0.8302, 0.756], ["O", 0.6273, 0.4863, 0.6681], ["Nb", 0.521, 0.3705, 0.6408], ["O", 0.0019, 0.5024, 0.6184], ["Al", 0.5994, 0.1999, 0.8922], ["Nb", 0.147, 0.4683, 0.6447], ["O", 0.4354, 0.056, 0.8191], ["O", 0.7426, 0.8431, 0.6229], ["O", 0.4388, 0.8069, 0.85], ["O", 0.2493, 0.4857, 0.6753], ["O", 0.038, 0.9902, 0.8686], ["O", 0.5112, 0.4965, 0.6188], ["O", 0.4723, 0.8174, 0.6667], ["O", 0.4031, 0.5608, 0.8464], ["Al", 0.0077, 0.6514, 0.6343], ["O", 0.6188, 0.0955, 0.8645], ["O", 0.4863, 0.1357, 0.9205], ["O", 0.9028, 0.1389, 0.8698], ["O", 0.449, 0.9599, 0.6211], ["O", 0.4861, 0.2682, 0.7089], ["O", 0.7086, 0.8194, 0.8634], ["Al", 0.1919, 0.166, 0.6397], ["O", 0.9945, 0.4873, 0.9631], ["O", 0.6958, 0.3341, 0.9622], ["O", 0.2692, 0.6671, 0.8035], ["O", 0.0642, 0.4271, 0.9128], ["O", 0.7453, 0.2179, 0.9142], ["O", 0.5122, 0.8049, 0.7696], ["Al", 0.7479, 0.2776, 0.851], ["Nb", 0.5764, 0.6809, 0.9334], ["Al", 0.1138, 0.9077, 0.6869], ["O", 0.8858, 0.5523, 0.9168], ["Al", 0.3065, 0.372, 0.8382], ["O", 0.503, 0.5399, 0.9613], ["Nb", 0.3224, 0.7104, 0.7678], ["Al", 0.5211, 0.7178, 0.8675], ["O", 0.1583, 0.6088, 0.8588], ["Al", 0.6725, 0.9365, 0.7566], ["Al", 0.0647, 0.386, 0.7522]]}, "definitions": "The barrier for holes is the channel's valence edge less the insulator's, and that for electrons is the insulator's conduction edge less the channel's. By our own rule, the glass's valence edge passes over one filled level for every 20 anions, which in oxides usually puts it 0.2 to 0.7 eV under the highest, and with nitrogen can put it further. Its conduction edge passes over up to as many empty levels that are spread over fewer than ten atoms.", "run_times": ["r²SCAN and HSE06 on the channel's crystal (4 atoms): 11 s on 16 vCPUs (Intel Xeon).", "melt, quench and vibrations of the glass with PET-MAD, 6 runs (110 atoms): 2,192 to 2,591 s each on 4 vCPUs (AMD EPYC).", "r²SCAN relaxation of the glass in the DFT code, 6 runs (110 atoms): 240 to 604 s each on 16 vCPUs (AMD EPYC, Intel Xeon).", "levels of the glass in the DFT code, once with HSE06 and twice with dielectric-dependent PBE0, 6 runs (110 atoms): 267 to 481 s each on 16 vCPUs (AMD EPYC, Intel Xeon).", "melt and quench of the insulator on the channel with PET-MAD, 10 runs (293 atoms): 751 to 2,015 s each on 16 vCPUs (AMD EPYC, Intel Xeon).", "r²SCAN relaxation of the stack in the DFT code, 10 runs (383 atoms): 513 to 1,626 s each on 16 vCPUs (Intel Xeon)."]}